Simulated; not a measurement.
{"formula": "CaGa", "space_group": "Cmcm", "property": "optical response and colour of a metal", "method": {"name": "r²SCAN", "program": "dft", "known_error": "In our tests on 21 metals, its reflectance near 633 nm missed the measured one by 4 percentage points in the median, but by 19 to 28 in copper, TiN and AuAl₂, and in an earlier test by 38 in VN."}, "notes": ["The spectrum is that of independent particles, without local fields or spin–orbit coupling. The free electrons' damping isn't calculated, but taken as 0.1 eV. The transitions between bands are smeared by 0.1 eV, and their lifetimes, which would smooth peaks and dips, are left out.", "A reflectance is a flat surface's at normal incidence, and the colour is that of its mirror reflection in daylight. They and ε are means over polarisations. The film is free-standing and has that mean ε, and the sunlight is AM1.5G. The sphere is far smaller than the wavelength, and a value for a range is a mean over photon energy.", "The lowest plasmon is taken as the first energy at which ε₁ rises through zero with an ε₂ under 2, or under 5 if that zero is sharp. The strongest peak of energy loss can lie far higher. Over 8 eV ε₁ often grazes zero, so the plasmon can be many eV wide, and another zero could have counted. Its energy hasn't been tested against measurement."], "caution": "The crystal's structure or ground state is in some doubt; see the notes after the results.", "values": {"unscreened_plasma_energy_of_free_electrons_eV": 4.18, "least_unscreened_plasma_energy_over_polarisations_eV": 2.35, "polarisation_of_plasmon_and_onset": "along a", "lowest_plasmon_eV": 12.49, "interband_onset_eV": null, "reflectance_percent": {"450 nm": 51, "550 nm": 54, "633 nm": 62, "650 nm": 63}, "permittivity_at_633_nm": {"ε1": -5.7, "ε2": 16}, "interband_ε2": {"0.5 eV": 10, "0.75 eV": 12, "1 eV": 12, "1.25 eV": 20, "1.5 eV": 24, "2 eV": 15, "3 eV": 9.4, "5 eV": 5.6}, "plasmonic_quality_−ε1/ε2_at_633_nm": 0.36, "colour_CIELAB": {"L*": 79, "a*": 5, "b*": 4, "C*": 6}, "sunlight_absorbed_by_an_opaque_piece_percent": 41, "daylight_through_a_10_nm_film_percent": 33, "width_of_hyperbolic_range_eV": 0.7, "absorption_of_a_small_sphere_in_water_um2_per_um3": {"400 to 700 nm": 27, "700 to 1350 nm": 4.1}, "mean_interband_ε2_from_800_to_2500_nm": 16}, "structure": {"cell": {"a": 4.11, "b": 11.474, "c": 4.366}, "sites": [["Ca", "4c", 0, 0.1455, 0.25], ["Ga", "4c", 0, 0.4335, 0.25]], "relaxed_in": "r²SCAN", "starting_structure": "a calculated one from the Materials Project"}, "ground_state": {"method": "r²SCAN", "program": "dft", "energy_above_hull_meV_per_atom": 0, "magnetic_order": "none"}, "notes_on_the_results": {"notes": ["The free electrons' plasma energy is 4.18 eV (6.2 along a, 2.4 along b and 2.9 along c). The plasmon is given for light polarised along a, where the crystal conducts best. That polarisation's ε₁ first rises through zero at 3.91 eV, but with an ε₂ of 3.3 that is too damped to count as a plasmon. With such a loss a zero counts only if its width is under a fifth of its energy, and this one's is 2.12 eV. The lowest zero that is sharp, or has little loss, is the plasmon at 12.49 eV.", "Up to 8 eV, the mean ε₂ of the transitions between bands has a local peak of 24 at 1.6 eV. For light polarised along a, the ε₂ of the transitions between bands is already over 1 at 0.3 eV, the lowest energy that is looked at, so no onset is given. A clear window, in which it stays under 1 just above the plasmon, is looked for only where the plasmon lies under 5 eV.", "At 633 nm, depending on the polarisation, it reflects 64% along a, 56% along b and 65% along c, a contrast of 8 points by the unrounded values.", "The absorption of a small sphere of it in water has no strong, clear peak between 0.5 and 5 eV, but rises to 67 μm² per μm³ by 5 eV. The sphere's plasmon needs ε₁ near −3.5 and a small ε₂.", "From 0.63 eV to 1.33 eV the crystal is hyperbolic: ε₁ is negative for one polarisation and positive for another, and in both larger in size than ε₂. The loss matters least at 0.97 eV, where ε is −41 + 17i along a, 17 + 8.8i along b and 32 + 13i along c. Its lower end is set by the positive ε₁, where ε is 10 + 10i along c. Its upper end is set by the positive ε₁, where ε is 21 + 21i along b.", "The remaining notes are on the crystal's structure and ground state.", "Learned potentials relaxed some other structures of this formula and put them higher, and DFT didn't calculate them, so one may still be lower."]}, "run_times": {"this_property": ["r²SCAN single point with independent-particle optics (4 atoms, 576 k-points, 40 empty bands): 3.6 min on 4 vCPUs (Intel Xeon)."]}}